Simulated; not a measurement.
{"fragment": "SiHCl", "formula": "SiHCl", "face": "W(110)", "about": "Part of a network of reactions for the thermal atomic layer deposition of W on itself. The slab was cut from the crystal at rev-vdW-DF2's lattice (a = 3.172 Å), and is 6.7 Å thick, with its lowest 50% of atoms held. In rev-vdW-DF2's tests of this slab with Cl, CO and an adatom, a finer k-mesh than the energies' moved an energy of adsorption by up to 0.04 eV (2.1%), a wider cell (where the site was the same) by 0.010 eV (0.5%), and more held layers by 0.02 eV (0.8%), where the percentages are of those energies' mean size.", "method": "Plane-wave PAW DFT. rev-vdW-DF2 made the structures and vibrations, from starts that learned potentials proposed, and r²SCAN+rVV10, optB88-vdW and RPBE are single points on those structures. optB88-vdW is close kin to rev-vdW-DF2, so their agreement shows little, and RPBE has no dispersion, so it binds large fragments too weakly. A star marks what is adsorbed. Each fragment is alone in its cell on a clean face, where a film that grows is crowded and rough. Energies are electronic, with no zero-point energy unless they say so. The slab is W64, with its lowest 32 atoms held, in a cell of 1.14 nm² by 25 Å, with a dipole correction. Its k-mesh is 3×3 for structures and 3×3 for energies, which are extrapolated from a Gaussian smearing of 0.2 eV. Each energy had a search for lower electronic states. rev-vdW-DF2's also tested for a magnet, and the other methods have spin only where it found one. Free molecules and solids were relaxed in rev-vdW-DF2 too, in cells and meshes of their own, and each method has one cutoff for them and the slab. Atoms count as bonded within 1.22 times the sum of their covalent radii plus 0.1 Å, and hollows of different stacking aren't told apart. Wavenumbers are with the slab held still, so by the reduced mass the stretch of a bond to one of its atoms is too low, by up to about half where that atom is much the lighter.", "search": "The learned potential PET-MAD relaxed 40 starts, which were made by docking it at random sites. It then tried 16 changes to the lowest. Another learned potential relaxed 96 more starts. DFT relaxed 4 of the proposed structures.", "known_errors": ["Against 9 binding energies of H, O and small molecules on Ru, Rh and Ir, derived from measurements, the mean absolute error was 0.33 eV (29% of the mean size) in rev-vdW-DF2, 0.49 (43%) in r²SCAN+rVV10, 0.33 (29%) in optB88-vdW and 0.29 (25%) in RPBE. In rev-vdW-DF2, all of them were too strong. RPBE's error is mostly that of NH₃ and two alkanes, which it binds too weakly or not at all. In rev-vdW-DF2, 7 differences between them of over 0.2 eV (0.61 on average) were 25% off, and 100% had the right sign. So rev-vdW-DF2 missed our pass mark (0.2 eV and 25%, with differences under 50% off and 85% right in sign). Trends between faces are barely tested. No measured case had a halogen, a precursor or a large ligand, or was on Mo or a compound.", "A random 75 early fragments were searched again, about three times as hard and from another seed. In rev-vdW-DF2 that found a state over 0.1 eV lower (3% of a mean formation energy) in 6 of them, by at most 0.8 eV. The larger ones among them had had about 50 to 65 starts on PET-MAD, where later ones have 112."], "first_starts_that_became_something_else_on_PET-MAD": {"SiH* + Cl*": 24, "SiCl* + H*": 3, "Cl* + H* + Si*": 2}, "formation_energy_eV": {"reaction": "SiH4(g) + HCl(g) → SiHCl* + 2 H2(g)", "rev-vdW-DF2": -2.82, "r²SCAN+rVV10": -3.15, "optB88-vdW": -2.69, "RPBE": -2.32, "range": "0.83 eV, 30% of their mean size (0.46 eV without RPBE)", "signs": "agree"}, "in_rev-vdW-DF2": {"bonded": "Si to 4 W; H to 1 W", "bonds_to_the_slab_Å": {"Si1–W(s)": [2.46, 2.47, 2.81, 2.93], "H2–W(s)": [1.83]}, "own_bonds_Å": {"Si1–H2": 1.74, "Si1–Cl3": 2.07}, "bader_charge_e": -0.46, "bader_charges_e": {"Si1": 0.76, "H2": -0.49, "Cl3": -0.73}, "work_function_eV": {"clean": 5.02, "with_it": 5.15}, "d_band_centre_of_the_bonded_atoms_when_clean_eV": 0.0, "largest_move_of_a_slab_atom_Å": 0.07, "wavenumbers_cm-1": "32 76 101 201 272 316 572 944 1611", "poses_and_their_eV_above_it_on_the_structures_mesh": [["Si to 4 W; H to 1 W", 0.0], ["Si to 4 W; H to 1 W", 0.06], ["Si to 3 W; H to 1 W; Cl to 1 W", 0.32]], "structure_Å": "Si1 0.00 0.00 1.86; H2 -1.16 -1.30 1.86; Cl3 0.04 0.04 3.93; W(s) -1.02 -1.32 0.04; W(s) -1.89 1.33 0.05; W(s) 1.76 -1.26 0.06; W(s) 0.87 1.37 0.01"}, "doubts": ["Some of these results are doubtful; see the notes after them."], "notes_on_the_results": {"doubts": ["In DFT 1 of its 4 starts didn't stay whole, and the lowest of those became SiCl* + H*, so this minimum may be a high and short-lived one, whose energy is no guide to how strongly the face binds it."]}, "run_times": ["a search for a fragment's poses with the learned potential PET-MAD (67 atoms): 112 s on 16 vCPUs (AMD EPYC).", "relaxations with a learned potential, and not DFT (67 atoms): 9 s on one shared H100.", "rev-vdW-DF2 relaxation of a slab, 5 runs (64 to 67 atoms): 78 to 543 s each on 16 vCPUs (AMD EPYC, Intel Xeon).", "rev-vdW-DF2 single point on a slab, with a search for lower electronic states, 3 runs (64 to 67 atoms): 122 to 561 s each on 16 vCPUs (AMD EPYC, Intel Xeon).", "r²SCAN+rVV10 single point on a slab, with a search for lower electronic states, 2 runs (64 to 67 atoms): 151 s each on 16 vCPUs (AMD EPYC).", "optB88-vdW single point on a slab, with a search for lower electronic states, 2 runs (64 to 67 atoms): 45 to 57 s each on 16 vCPUs (AMD EPYC).", "RPBE single point on a slab, with a search for lower electronic states, 2 runs (64 to 67 atoms): 29 to 48 s each on 16 vCPUs (AMD EPYC).", "rev-vdW-DF2 force constants of an adsorbate by finite differences in the DFT code (67 atoms): 440 s on 16 vCPUs (AMD EPYC)."]}